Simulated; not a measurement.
{"property": "capture of carriers at a defect's level", "host": "β-Ga₂O₃", "formula": "Ga2O3", "space_group": "C2/m", "defect": "N on a site of O next to Zr on a site of Ga", "symbol": "N_O–Zr_Ga", "level": "(+1/0)", "lies_on": "site 2 of Ga's 2 kinds (6 O at a mean 2.00 Å in the crystal) and site 3 of O's 3 kinds (3 Ga at a mean 1.87 Å in the crystal)", "method": "Every value is calculated by DFT, and not measured, in our plane-wave PAW DFT code. Each is under its method's name: the screened hybrid HSE06; DD-r²SCAN, which is r²SCAN with a share of 1/ε∞ = 0.265 of unscreened exact exchange; the middle-range hybrid HISS; or plain r²SCAN, whose gap is too narrow. The cell has 170 sites, on r²SCAN's lattice, with one mean-value k-point and smooth cutoffs centred on 510 eV (HSE06 and HISS) and 540 eV (DD-r²SCAN and r²SCAN). Each charge's start came from a search of many sites, shapes and spins in r²SCAN and HSE06, on an earlier build. HSE06 relaxed those starts. To find two states that a downhill path joins, one charge's structure is then given the other charge and relaxed. Each method relaxed both states at those spins, and followed each along the line through the minima, with closed shells kept unpolarised. Lower electronic states were searched for at both minima's structures, and not at the other points. The points take a looser SCF tolerance than the default, which moved a test's energy by under 0.2 meV. Where the carrier leaves its orbital on the defect, the difference of the two curves is extended as a straight line. Levels have Kumagai and Oba's correction (Phys. Rev. B 89, 195205), and count from that method's own band edges. The ions beyond the cell are added, as a second vibration that a point charge displaces, to the relaxation energies, Huang–Rhys factors, light, barriers and cross-sections. Cross-sections follow Alkauskas, Yan and Van de Walle (Phys. Rev. B 90, 075202), on each method's anharmonic curves. All take HSE06's electron–phonon coupling with the bands within 26 meV of the edge, uncorrected for the cell's charge, and a point charge's Sommerfeld factor at HSE06's harmonic mean mass. That analysis is by our own code. There is no spin–orbit coupling, dispersion term, vibrational entropy or narrowing of the gap by vibrations.", "lab_check": {"result": "This kind missed most of the marks that were set before it was compared with measurements. Only its levels passed. The figures are HSE06's, mostly for Si, Ge and GaN, and no gate oxide or silicon nitride was checked.", "levels": "Passed in HSE06 and DD-r²SCAN, and missed in the other two. 55 of 57 were found, and missed by 0.13 eV on average (10% of the gap), and by up to 0.67. DD-r²SCAN's missed by 0.13, HISS's by 0.18 and r²SCAN's by 0.28. Differences within a host missed by 0.14 eV, which is 90% of their mean size, though those over 0.2 eV had the right sign in 93% of pairs. The only three in oxides (Ga₂O₃ and ZnO) were all about 0.4 eV too shallow (34 to 71% of their depth). HSE06's gaps of GaN and AlN are 8% too narrow, and the other hybrids' 5 to 16% too wide. Oxides' gaps may be further off.", "relaxation_energies": "Missed. 20 were too large by 0.17 eV on average (53% of the measured mean), as an offset and not a factor, and the other hybrids' were larger still. In GaN about 0.07 eV of that comes from how the measured ones are defined. Changes within a host were good to 28%, and those over 0.1 eV had the right sign in 96% of pairs. Ten phonon energies were 37% too low, largely as they leave out the ions beyond the cell.", "light": "Missed. All 16 energies were too low, by 0.45 eV on average (17%; DD-r²SCAN's missed by 12% and HISS's by 11%) and by up to 1.3 in ZnO, though changes over 0.2 eV within a host all had the right sign. Ten widths in GaN were within 11% on average, but their order was unreliable.", "cross_sections": "Missed badly. 30 of 44 got a value. The 16 that release under three times their relaxation energy were off by a median factor of 10, and by up to 10⁵. The other 14 were off by a median factor of about 6,000, and by up to 10¹⁰ or more, nearly all too low, as were all 7 at attractive centres.", "barriers": "Missed. The cross-sections' own had a value for only 11, which missed by 0.02 eV on average, or as much as their size. Of the 16 classical barriers on the curves, 8 were under 0.1 eV, and the rest were 0.12 to 2.3 eV. So a high barrier or a small cross-section here doesn't show that the real capture is slow."}, "known_error": "A random sample, of 69 levels of 25 defects, was repeated in HSE06 in a cell about twice as large, at one k-point. In gaps over 2 eV the levels moved by 0.3% of the gap on average, the relaxation energies by 1.5% of their mean and the barriers by 5% of theirs. In narrower gaps those were 1.3%, 7% and 27%, the last mostly in a few cases. Cross-sections typically moved under twofold, but at worst by over 10⁵ (in Ge). By the later, fuller set of those repeats, about one in nine distances between the minima, and one in seven Huang–Rhys factors, moved by 10% or more. Searching 26 crossings in all coordinates changed their barriers by about 20% of their mean, and lowered 5 by over 0.1 eV. In a small cell, VASP's HSE06 repeated 172 sums of the two relaxation energies to 0.3% of their mean in the wider gaps, and to 0.5% in the narrower. In one more it ended in another electronic state, and was 55% higher. A barrier that rests on an extended curve is rough. Searching 61 defects again, with three times the random moves, found a lower state at 7 of their 183 stable charges (4%).", "definitions": "Q is the mass-weighted distance along the straight line from the higher charge's minimum (x = 0) to the lower's (x = 1). A charge's relaxation energy is its energy at the other's structure above its own minimum. Its phonon energy is from the cell's curvature along Q about that minimum, and its Huang–Rhys factor counts the phonons in its relaxation. A barrier on the curves is the least classical energy at which the two states meet, with the carrier at its band's edge. Tunnelling or a crossing off the line can make a real activation energy far lower, and a repulsive centre's field adds to it. Marcus's is (released − λ)²/4λ, for the mean relaxation energy λ, where the two are within twofold. A capture is inverted if it releases more than the final charge's relaxation energy. Light's energies are vertical ones, between the level and that band's edge. They're given where they lie in the gap and both charges keep the carrier on the defect, and don't show that it glows. A width is at half height, for a Gaussian. It takes one vibration along the line for all those in the cell, and so is narrower than they would give wherever soft and stiff ones both take part. A cross-section is for direct capture by many phonons alone, into one final structure, and is the coefficient over √(3kT/m), with the density-of-states mass. It leaves out capture through excited or hydrogen-like states, other vibrations, Auger capture and light, so a real one can be far larger. The carrier is taken to be in its band, though many oxides trap holes by themselves. A host's atom between the sites, with an empty site beside it, has sometimes just swung aside by about 1 Å, with its bonds whole. A small v is a vacancy.", "notes_with_values_in_HSE06_unless_they_name_another_method": ["In this host HSE06 traps a hole with no defect, about 0.24 eV from its band's edge. So a defect binds one only by as much as its level is deeper than that.", "Some of these results are doubtful; see the notes after them."], "band_gap_eV": {"HSE06": 4.21, "DD-r²SCAN": 5.54, "HISS": 5.39, "r²SCAN": 3.02}, "level_above_valence_band_eV": {"HSE06": 2.0, "DD-r²SCAN": 2.84, "HISS": 2.73, "r²SCAN": 1.22}, "distance_between_the_minima_u½Å": {"HSE06": 2.3, "DD-r²SCAN": 2.31, "HISS": 2.29, "r²SCAN": 2.3}, "longest_move_of_an_atom_Å": {"HSE06": 0.17, "DD-r²SCAN": 0.17, "HISS": 0.17, "r²SCAN": 0.17}, "part_of_each_relaxation_energy_from_ions_beyond_the_cell_eV": 0.3, "states": [{"charge": 1, "net_spin_μB": 1, "structure_in_HSE06": "One N lies on a 3-fold site of O, with 2 Ga at 1.88 Å and 1 Zr at 2.13 Å. One Zr lies on a 6-fold site of Ga, with 5 O at 2.01 to 2.20 Å and 1 N at 2.13 Å. Those two atoms are 2.13 Å apart.", "relaxation_energy_eV": {"HSE06": 1.21, "DD-r²SCAN": 1.3, "HISS": 1.33, "r²SCAN": 1.09}, "phonon_energy_meV": {"HSE06": 37, "DD-r²SCAN": 38, "HISS": 39, "r²SCAN": 35}, "Huang_Rhys_factor": {"HSE06": 28.0, "DD-r²SCAN": 30.0, "HISS": 30.0, "r²SCAN": 26.0}}, {"charge": 0, "net_spin_μB": 0, "structure_in_HSE06": "One N lies on a 3-fold site of O, with 2 Ga at 1.82 Å and 1 Zr at 1.94 Å. One Zr lies on a 6-fold site of Ga, with 1 N at 1.94 Å and 5 O at 2.05 to 2.22 Å. Those two atoms are 1.94 Å apart.", "relaxation_energy_eV": {"HSE06": 1.28, "DD-r²SCAN": 1.34, "HISS": 1.37, "r²SCAN": 1.18}, "phonon_energy_meV": {"HSE06": 41, "DD-r²SCAN": 43, "HISS": 44, "r²SCAN": 39}, "Huang_Rhys_factor": {"HSE06": 27.0, "DD-r²SCAN": 28.0, "HISS": 28.0, "r²SCAN": 26.0}}], "electron_capture": {"reaction": "N_O–Zr_Ga(+1) + e⁻ → N_O–Zr_Ga(0)", "centre": "attractive", "energy_released_eV": {"HSE06": 2.2, "DD-r²SCAN": 2.7, "HISS": 2.66, "r²SCAN": 1.8}, "barrier_on_the_curves_eV": {"r²SCAN": 0.08}, "Marcus's_barrier_eV": {"HSE06": 0.18, "DD-r²SCAN": 0.36, "HISS": 0.32, "r²SCAN": 0.1}, "emitted_light_eV": {"HSE06": 0.93, "DD-r²SCAN": 1.36, "HISS": 1.29, "r²SCAN": 0.62}, "its_width_at_0_K_eV": {"HSE06": 0.58, "DD-r²SCAN": 0.6, "HISS": 0.6}, "absorbed_light_that_frees_the_carrier_eV": {"HSE06": 3.42, "DD-r²SCAN": 4.0, "HISS": 3.99, "r²SCAN": 2.89}, "doubts_on_the_cross_section": "An attractive centre often captures much faster through its hydrogen-like states.", "direct_multiphonon_cross_section_at_300_K_cm²": {"HSE06": 3.7e-17, "DD-r²SCAN": 5.7e-19, "HISS": 1.5e-18, "r²SCAN": 3.2e-16}, "its_range_among_the_hybrids_in_decades": 1.8, "in_HSE06": {"coupling_eV_per_u½Å": 0.0072, "coupling_taken_at": "N_O–Zr_Ga(0)", "Sommerfeld_factor_at_300_K": 7.7, "coefficient_at_300_K_cm³_per_s": 8.2e-10, "cross_section_cm²": {"150 K": 2.7e-17, "450 K": 5.9e-17}, "its_activation_energy_near_300_K_eV": 0.03}}, "hole_capture": {"reaction": "N_O–Zr_Ga(0) + h⁺ → N_O–Zr_Ga(+1)", "centre": "neutral", "energy_released_eV": {"HSE06": 2.0, "DD-r²SCAN": 2.84, "HISS": 2.73, "r²SCAN": 1.22}, "barrier_rests_on_an_extended_curve_in": "r²SCAN", "barrier_on_the_curves_eV": {"r²SCAN": 0.01}, "Marcus's_barrier_eV": {"HSE06": 0.12, "DD-r²SCAN": 0.44, "HISS": 0.35, "r²SCAN": 0.0}, "emitted_light_eV": {"HSE06": 0.79, "DD-r²SCAN": 1.54, "HISS": 1.4, "r²SCAN": 0.13}, "its_width_at_0_K_eV": {"HSE06": 0.56, "DD-r²SCAN": 0.59, "HISS": 0.6}, "absorbed_light_that_frees_the_carrier_eV": {"HSE06": 3.28, "DD-r²SCAN": 4.18, "HISS": 4.1, "r²SCAN": 2.4}, "direct_multiphonon_cross_section_at_300_K_cm²": {"HSE06": 5.1e-17, "DD-r²SCAN": 2.2e-20, "HISS": 1.9e-19, "r²SCAN": 1.5e-15}, "its_range_among_the_hybrids_in_decades": 3.4, "in_HSE06": {"coupling_eV_per_u½Å": 0.0084, "coupling_taken_at": "N_O–Zr_Ga(+1)", "Sommerfeld_factor_at_300_K": 1.0, "coefficient_at_300_K_cm³_per_s": 3.1e-10, "cross_section_cm²": {"150 K": 3.8e-17, "450 K": 7.9e-17}, "its_activation_energy_near_300_K_eV": 0.02}}, "agreement_between_methods": {"the_level_lies": {"in the gap's lower half": "HSE06 and r²SCAN", "in the gap's upper half": "DD-r²SCAN and HISS"}, "the_lower_barrier_on_the_curves_is": {"neither, within 0.05 eV or both too high": "HSE06", "the electron's": "DD-r²SCAN and HISS", "the hole's": "r²SCAN"}, "the_electron's_capture_is": {"inverted": "HSE06, DD-r²SCAN, HISS and r²SCAN"}, "the_hole's_capture_is": {"inverted": "HSE06, DD-r²SCAN, HISS and r²SCAN"}, "range_of_λ_among_the_hybrids_as_percent_of_its_mean": 8}, "atoms_in_HSE06": {"orbital_that_takes_the_carrier": "By Löwdin's projections at x = 0.5 and one k-point, which can make like atoms differ, it has 68% on N1 (mostly p), 9% on Zr1 (mostly d) and 5% on O6 (mostly p), and 1% on the half of the atoms that is furthest from the defect.", "bonds_and_near_distances_that_change_most_Å_from_+1_to_0": ["N1–Zr1 2.127 → 1.937", "O3–Zr1 2.079 → 2.222", "O3–Ga4 2.136 → 2.079", "Ga2–N1 1.879 → 1.822", "Ga1–N1 1.879 → 1.822", "O3–Ga3 2.135 → 2.079"], "columns": "atom | place at x = 0, in Å from the defect's middle | move to x = 1, in Å | moments at x = 0 and 1, in μB | Bader charges likewise", "nearest_atoms": ["N1 | -1.06 0.00 -0.09 | 0.03 0.00 -0.04 | 0.74 0.00 | -1.23 -1.67", "Zr1 | 1.06 0.00 0.09 | -0.17 0.00 0.03 | 0.03 0.00 | 2.71 2.63", "Ga1 | -2.03 1.58 -0.42 | 0.04 -0.05 0.00 | 0.03 0.00 | 1.93 1.91", "Ga2 | -2.03 -1.58 -0.42 | 0.04 0.05 0.00 | 0.03 0.00 | 1.93 1.91", "O1 | 1.32 -1.64 -1.03 | 0.03 0.00 0.01 | 0.01 0.00 | -1.34 -1.35", "O2 | 1.32 1.64 -1.03 | 0.03 0.00 0.01 | 0.01 0.00 | -1.34 -1.35", "O3 | 2.97 0.00 0.90 | -0.02 0.00 0.04 | 0.00 0.00 | -1.37 -1.38", "O4 | 0.82 -1.55 1.63 | 0.00 -0.02 0.02 | 0.00 0.00 | -1.37 -1.37", "O5 | 0.82 1.55 1.63 | 0.00 0.02 0.02 | 0.00 0.00 | -1.37 -1.37", "O6 | -1.50 0.01 2.51 | -0.03 0.00 0.16 | 0.06 0.00 | -1.32 -1.34", "O7 | -0.15 0.00 -2.88 | 0.02 0.00 -0.12 | 0.03 0.00 | -1.34 -1.34", "Ga3 | 2.72 1.55 2.35 | -0.01 -0.02 -0.02 | 0.00 0.00 | 2.05 2.05", "Ga4 | 2.72 -1.56 2.35 | -0.01 0.02 -0.02 | 0.00 0.00 | 2.05 2.05"]}, "curves_in_HSE06": {"columns": "x | Q in u½Å | the cell's energy in eV above its own minimum, of N_O–Zr_Ga(+1) | of N_O–Zr_Ga(0). Brackets mark a point that the curve leaves out, as one charge's electrons are changing their state there or before it, and a dash one that wasn't obtained.", "points": ["-1.74 | -4.00 | 2.608 | (5.899)", "-1.28 | -2.94 | 1.402 | 4.394", "-0.83 | -1.92 | 0.598 | 3.030", "-0.40 | -0.91 | 0.136 | 1.840", "0.00 | 0.00 | 0.000 | 0.980", "0.25 | 0.58 | 0.055 | 0.565", "0.50 | 1.15 | 0.224 | 0.258", "0.75 | 1.73 | 0.510 | 0.066", "1.00 | 2.30 | 0.918 | 0.000", "1.37 | 3.14 | 1.736 | 0.153", "1.72 | 3.96 | (2.690) | 0.617", "2.07 | 4.76 | – | 1.418", "2.42 | 5.57 | – | 2.621"]}, "host_crystal": {"primitive_cell_Å": ["0.0000 3.0398 0.0000", "-1.3888 0.0000 5.6410", "6.1283 -1.5199 0.0022"], "supercell_matrix": [[-2, -2, -1], [-4, 1, 0], [1, -1, -2]], "nearest_image_Å": 12.6, "means_over_directions_in_r²SCAN": {"optical_permittivity": 3.78, "static_permittivity": 11.0, "mean_longitudinal_optical_phonon_meV": 80}, "masses_of_one_band_and_valley_in_HSE06": {"electron": {"density_of_states": 0.27, "harmonic_mean": 0.27}, "hole": {"density_of_states": 3.7, "harmonic_mean": 3.6}}}, "notes_on_the_results": {"notes_with_values_in_HSE06_unless_they_name_another_method": ["This N_O–Zr_Ga(0) lies 0.31 eV above the lowest that was found at that charge, which lies on site 2 of Ga's 2 kinds (6 O at a mean 2.00 Å in the crystal) and site 2 of O's 3 kinds (4 Ga at a mean 2.01 Å in the crystal). The level between the two charges' lowest states, which needs a change of site, is at 1.69 eV from the valence band's edge.", "In the search for starts this pair at +1 lay above its separated parts at every Fermi level, so there it isn't bound, and would last only while they can't move."]}, "run_times": ["HSE06 relaxation and search for lower electronic states in our DFT code, 4 runs (170 atoms): 24 to 56 s each on one H100.", "HSE06 in our DFT code: both charges' relaxations, the points of both curves, and the searches for lower electronic states (170 atoms): 177 s on one H100.", "HSE06 relaxation of the perfect supercell, and band edges in the primitive cell, in our DFT code (170 atoms): 19 s on one H200.", "HSE06 electron–phonon couplings with the band edges in our DFT code (170 atoms): 185 s on one H100.", "DD-r²SCAN in our DFT code: both charges' relaxations, the points of both curves, and the searches for lower electronic states (170 atoms): 271 s on one H100.", "DD-r²SCAN relaxation of the perfect supercell, and band edges in the primitive cell, in our DFT code (170 atoms): 17 s on one H200.", "HISS in our DFT code: both charges' relaxations, the points of both curves, and the searches for lower electronic states (170 atoms): 295 s on one H100.", "HISS relaxation of the perfect supercell, and band edges in the primitive cell, in our DFT code (170 atoms): 51 s on one H200.", "r²SCAN in our DFT code: both charges' relaxations, the points of both curves, and the searches for lower electronic states (170 atoms): 775 s on 32 vCPUs (Intel Xeon 6975P-C).", "r²SCAN relaxation of the perfect supercell, and band edges in the primitive cell, in our DFT code (170 atoms): 20 s on 32 vCPUs (AMD EPYC)."]}